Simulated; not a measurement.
{"material": "amorphous La₀.₆Si₀.₄O₁.₇ on 4H-SiC", "family": "amorphous insulators on GaN and silicon carbide", "design": {"channel": "4H-SiC", "host": "La", "guest": "Si", "share": 0.4, "nitrogen": 0}, "what": "one cell of amorphous La₀.₆Si₀.₄O₁.₇", "formula": "La22O63Si15", "method": "Quenched from the melt with the learned potential PET-MAD, which also gave the vibrations, and relaxed with its cell in r²SCAN (our DFT code). The gap with vibrations is from one snapshot, so its difference from the gap at rest is noisy. A gap is at Γ. It passes over one filled level for every 20 anions, and up to as many empty ones that are spread over fewer than ten atoms. The optical permittivity is from r²SCAN in VASP.", "check_against_measurements": {"summary": "Barriers for holes were compared with 18 photoemission values from three groups, mostly of simple oxides on GaN. A change of insulator within one group's values was 0.63 eV off, against 1.03 eV for predicting no change, but among the metal oxides alone it was hardly better than predicting no change. Barriers for electrons failed the same check (1.6 eV off, no better than no change), and oxynitrides, the interface's own dipole and the other properties are unchecked.", "properties": {"barrier for holes": {"bar": "missed, with an error in a change of 0.63 eV, where 0.5 was allowed and predicting no change gives 1.03", "least_change_taken_as_resolved": "0.65 eV"}}, "failed": {"barrier for electrons": "an error in a change of 1.63 eV, against a bar of 0.50 and 1.60 for predicting no change"}}, "known_limit": "Against 12 measured cases on GaN and SiC, ten of this method's conduction edges were within about 0.8 eV, as often high as low. MgO's was about 3 eV too low, and that of an oxide of Al and Ti 1.5 eV too high. So a change in the barrier for electrons between insulators was no better than predicting none.", "caveats": ["By our own rule, a cell is partly crystallised if its cations' strongest Bragg peak is over half a perfect crystal's. Glassy ones have 0.15 to 0.4 of it, and some lie between.", "The hybrid's gaps of these glasses can miss those of real films by about 2 eV either way. Silica's is 9.9 eV against a measured 8.9 (Afanas'ev and Stesmans, 2000), and MgO's barriers on GaN are 2.3 eV for holes and 0.1 for electrons, against a measured 1.2 and 2.8 (Supardan and colleagues, 2019)."], "quench_ps": 13.8, "partly_crystallised": false, "density_g_cm3": 4.961, "optical_permittivity_zz": 3.379, "gap_ev": {"r2scan": 4.387, "hse06": 5.521, "dielectric_dependent_pbe0": 6.681, "dielectric_dependent_pbe0_with_vibrations": 6.58}, "cations": {"La": {"anions_around": 7.273, "median_bond_angstrom": 2.529}, "Si": {"anions_around": 4.0, "median_bond_angstrom": 1.631}}, "largest_force_left_ev_angstrom": 0.052, "structure_from_learned_potential": {"lattice_angstrom": [[11.427, 0.0, 0.0], [0.0, 11.427, 0.0], [0.0, 0.0, 11.427]], "sites_fractional": [["O", 0.8519, 0.071, 0.624], ["Si", 0.6267, 0.9555, 0.2507], ["O", 0.567, 0.2965, 0.3857], ["O", 0.9931, 0.1183, 0.4386], ["La", 0.1081, 0.3618, 0.2884], ["Si", 0.3926, 0.5616, 0.1286], ["O", 0.9204, 0.82, 0.2088], ["La", 0.7582, 0.4745, 0.7151], ["O", 0.3504, 0.876, 0.9027], ["O", 0.6226, 0.5597, 0.8608], ["La", 0.2828, 0.1492, 0.5444], ["O", 0.4171, 0.9939, 0.6594], ["O", 0.7701, 0.5373, 0.5019], ["O", 0.7117, 0.0448, 0.3214], ["O", 0.8485, 0.2924, 0.7588], ["La", 0.5689, 0.3912, 0.9969], ["La", 0.742, 0.3861, 0.3412], ["La", 0.2487, 0.8763, 0.7321], ["O", 0.551, 0.4565, 0.6333], ["La", 0.9132, 0.8537, 0.6401], ["O", 0.0499, 0.7764, 0.7639], ["O", 0.9615, 0.6754, 0.5064], ["Si", 0.7805, 0.2487, 0.0955], ["La", 0.4443, 0.2178, 0.2332], ["O", 0.7124, 0.8957, 0.1493], ["O", 0.9925, 0.8974, 0.4196], ["O", 0.4245, 0.236, 0.0257], ["O", 0.4323, 0.0826, 0.4063], ["O", 0.111, 0.9882, 0.5996], ["Si", 0.5179, 0.3264, 0.6885], ["Si", 0.9132, 0.5405, 0.5045], ["O", 0.9511, 0.4801, 0.6256], ["La", 0.7772, 0.1039, 0.8255], ["O", 0.878, 0.5764, 0.8512], ["O", 0.5146, 0.7827, 0.7163], ["O", 0.8733, 0.3012, 0.1918], ["O", 0.4129, 0.4463, 0.2089], ["O", 0.958, 0.473, 0.3879], ["O", 0.2361, 0.1513, 0.78], ["Si", 0.1578, 0.0844, 0.1212], ["La", 0.4317, 0.5875, 0.7689], ["La", 0.0042, 0.8287, 0.9577], ["La", 0.2694, 0.341, 0.9113], ["O", 0.1703, 0.4259, 0.0852], ["O", 0.0017, 0.151, 0.8266], ["O", 0.0903, 0.1727, 0.2085], ["Si", 0.9123, 0.1748, 0.5468], ["O", 0.6312, 0.932, 0.5913], ["La", 0.0654, 0.7141, 0.3413], ["Si", 0.0781, 0.9995, 0.4631], ["O", 0.8097, 0.2481, 0.484], ["O", 0.7244, 0.6975, 0.2563], ["O", 0.0429, 0.5755, 0.187], ["O", 0.4638, 0.3561, 0.8153], ["O", 0.5883, 0.5538, 0.3542], ["O", 0.6269, 0.2365, 0.6983], ["O", 0.0717, 0.9718, 0.1109], ["Si", 0.2872, 0.6689, 0.5069], ["La", 0.696, 0.7535, 0.8556], ["O", 0.8466, 0.9037, 0.8391], ["O", 0.4256, 0.2762, 0.5935], ["O", 0.4008, 0.5259, 0.9922], ["La", 0.4214, 0.4406, 0.4379], ["O", 0.5671, 0.8617, 0.3401], ["O", 0.6863, 0.5067, 0.1472], ["Si", 0.6189, 0.6029, 0.2263], ["O", 0.8108, 0.7175, 0.0382], ["La", 0.3617, 0.9221, 0.3125], ["Si", 0.5355, 0.9242, 0.6976], ["O", 0.266, 0.4926, 0.783], ["O", 0.4285, 0.6454, 0.5149], ["O", 0.2483, 0.6863, 0.6428], ["O", 0.2661, 0.6298, 0.1497], ["O", 0.6496, 0.2578, 0.1524], ["Si", 0.9877, 0.2783, 0.7556], ["O", 0.7753, 0.3357, 0.9809], ["O", 0.2746, 0.2952, 0.382], ["La", 0.6178, 0.1269, 0.5039], ["O", 0.5926, 0.9751, 0.8217], ["Si", 0.1488, 0.566, 0.0916], ["O", 0.0184, 0.2442, 0.6178], ["O", 0.1215, 0.9654, 0.8694], ["O", 0.0667, 0.3693, 0.8245], ["O", 0.0983, 0.6269, 0.9746], ["O", 0.7544, 0.7176, 0.6683], ["La", 0.9125, 0.0433, 0.2341], ["La", 0.4321, 0.0282, 0.9725], ["Si", 0.1317, 0.103, 0.8613], ["La", 0.0848, 0.5734, 0.7518], ["O", 0.5201, 0.0126, 0.1743], ["La", 0.6258, 0.7199, 0.5065], ["O", 0.8185, 0.1181, 0.054], ["O", 0.2258, 0.5591, 0.4392], ["O", 0.501, 0.6546, 0.1614], ["O", 0.1957, 0.0222, 0.3912], ["O", 0.2919, 0.0507, 0.1538], ["La", 0.8832, 0.5118, 0.0278], ["O", 0.252, 0.7835, 0.4289], ["Si", 0.7945, 0.7799, 0.1635], ["O", 0.1668, 0.1523, 0.9927]]}, "structure_after_r2scan": {"lattice_angstrom": [[11.452, 0.13, -0.187], [0.13, 11.558, 0.133], [-0.187, 0.133, 11.348]], "sites_fractional": [["O", 0.8487, 0.0703, 0.6199], ["Si", 0.6297, 0.9564, 0.2528], ["O", 0.5661, 0.2992, 0.387], ["O", 0.9918, 0.1092, 0.4379], ["La", 0.0945, 0.3527, 0.281], ["Si", 0.3942, 0.5642, 0.1222], ["O", 0.921, 0.8126, 0.2085], ["La", 0.7588, 0.4767, 0.717], ["O", 0.3494, 0.8862, 0.9174], ["O", 0.6232, 0.5631, 0.8584], ["La", 0.2858, 0.1501, 0.5498], ["O", 0.4061, 0.9955, 0.6655], ["O", 0.7691, 0.5402, 0.5006], ["O", 0.718, 0.0374, 0.327], ["O", 0.8456, 0.2917, 0.7516], ["La", 0.5661, 0.3948, 0.0028], ["La", 0.7379, 0.3886, 0.3379], ["La", 0.2496, 0.8742, 0.7423], ["O", 0.5553, 0.45, 0.6334], ["La", 0.9155, 0.8545, 0.6402], ["O", 0.052, 0.7744, 0.7672], ["O", 0.9633, 0.6722, 0.5138], ["Si", 0.7869, 0.2575, 0.094], ["La", 0.4373, 0.2217, 0.2362], ["O", 0.7137, 0.8994, 0.15], ["O", 0.0045, 0.8927, 0.4127], ["O", 0.4243, 0.2386, 0.0282], ["O", 0.4354, 0.0865, 0.4134], ["O", 0.1084, 0.9795, 0.6053], ["Si", 0.5183, 0.3227, 0.6893], ["Si", 0.9117, 0.5406, 0.5051], ["O", 0.9506, 0.4739, 0.6267], ["La", 0.7786, 0.1042, 0.8251], ["O", 0.8775, 0.5787, 0.8497], ["O", 0.5078, 0.7871, 0.7254], ["O", 0.8808, 0.3219, 0.1829], ["O", 0.4259, 0.4477, 0.2006], ["O", 0.9571, 0.4811, 0.3865], ["O", 0.2333, 0.1486, 0.7836], ["Si", 0.1548, 0.0796, 0.1237], ["La", 0.4331, 0.5822, 0.7628], ["La", 0.0069, 0.8249, 0.9594], ["La", 0.2681, 0.3381, 0.9071], ["O", 0.1733, 0.4189, 0.0845], ["O", 0.9992, 0.1519, 0.825], ["O", 0.0816, 0.1628, 0.2087], ["Si", 0.913, 0.1692, 0.5418], ["O", 0.6191, 0.9344, 0.5932], ["La", 0.0675, 0.7004, 0.3452], ["Si", 0.0831, 0.9934, 0.4658], ["O", 0.812, 0.2459, 0.4738], ["O", 0.7215, 0.6999, 0.2553], ["O", 0.0454, 0.5674, 0.1851], ["O", 0.4689, 0.3531, 0.8169], ["O", 0.5853, 0.5584, 0.3521], ["O", 0.6218, 0.2244, 0.698], ["O", 0.0765, 0.9641, 0.1139], ["Si", 0.2912, 0.6727, 0.5099], ["La", 0.6958, 0.755, 0.8494], ["O", 0.8488, 0.904, 0.8371], ["O", 0.4175, 0.2852, 0.5948], ["O", 0.3994, 0.5316, 0.9849], ["La", 0.4201, 0.4432, 0.4343], ["O", 0.5704, 0.8617, 0.3398], ["O", 0.6848, 0.5134, 0.1467], ["Si", 0.6163, 0.608, 0.224], ["O", 0.8065, 0.7198, 0.0374], ["La", 0.3643, 0.9287, 0.3194], ["Si", 0.5289, 0.9267, 0.701], ["O", 0.2655, 0.4903, 0.7789], ["O", 0.4319, 0.6431, 0.522], ["O", 0.252, 0.6926, 0.6445], ["O", 0.2651, 0.6223, 0.1485], ["O", 0.661, 0.265, 0.1581], ["Si", 0.9851, 0.2781, 0.7496], ["O", 0.7699, 0.3416, 0.9748], ["O", 0.2743, 0.3003, 0.3705], ["La", 0.6255, 0.1263, 0.5024], ["O", 0.592, 0.9762, 0.8239], ["Si", 0.1494, 0.5576, 0.0903], ["O", 0.0161, 0.2394, 0.6137], ["O", 0.117, 0.9645, 0.8701], ["O", 0.0667, 0.3656, 0.8178], ["O", 0.0973, 0.6211, 0.9715], ["O", 0.7541, 0.7223, 0.6626], ["La", 0.9138, 0.0291, 0.235], ["La", 0.4366, 0.0335, 0.9747], ["Si", 0.1295, 0.1006, 0.8627], ["La", 0.084, 0.5729, 0.7481], ["O", 0.5223, 0.021, 0.1791], ["La", 0.6249, 0.7203, 0.5018], ["O", 0.8244, 0.1274, 0.0567], ["O", 0.2278, 0.564, 0.4472], ["O", 0.4974, 0.6599, 0.1549], ["O", 0.2015, 0.0248, 0.4028], ["O", 0.2909, 0.0544, 0.1618], ["La", 0.8778, 0.515, 0.0307], ["O", 0.2564, 0.7829, 0.4223], ["Si", 0.7926, 0.7797, 0.1631], ["O", 0.1632, 0.149, 0.9947]]}, "run_times": ["r²SCAN and HSE06 on the channel's crystal in our DFT code (8 atoms): 8 s on 16 vCPUs (Intel Xeon).", "melt, quench and vibrations of the glass with PET-MAD, 6 runs (100 atoms): 1,531 to 2,599 s each on 4 vCPUs (AMD EPYC).", "r²SCAN relaxation of the glass in our DFT code, 6 runs (100 atoms): 172 to 604 s each on 16 vCPUs (AMD EPYC, Intel Xeon).", "levels of the glass in our DFT code, once with HSE06 and twice with dielectric-dependent PBE0, 6 runs (100 atoms): 292 to 605 s each on 16 vCPUs (AMD EPYC, Intel Xeon).", "melt and quench of the insulator on the channel with PET-MAD, 10 runs (269 atoms): 635 to 2,319 s each on 16 vCPUs (AMD EPYC, Intel Xeon).", "r²SCAN relaxation of the stack in our DFT code, 10 runs (365 atoms): 213 to 415 s each on 16 vCPUs (AMD EPYC, Intel Xeon)."]}